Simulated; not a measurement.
{"material": "amorphous Y₀.₈Zr₀.₂O₁.₆ on 4H-SiC", "family": "amorphous insulators on GaN and silicon carbide", "design": {"channel": "4H-SiC", "host": "Y", "guest": "Zr", "share": 0.2, "nitrogen": 0}, "what": "one periodic stack of amorphous Y₀.₈Zr₀.₂O₁.₆ and 4H-SiC(0001), with two interfaces", "formula": "Y28Zr7C120H24O68Si120", "method": "Quenched from the melt with the learned potential PET-MAD, and partly relaxed in r²SCAN with the channel's inner planes held. The barriers use this stack's line-up, HSE06 edges for the channel, and dielectric-dependent PBE0 edges for the vibrating glass. The channel is two mirrored halves, whose backs are capped with hydrogen and face each other across a gap.", "check_against_measurements": {"summary": "Barriers for holes were compared with 18 photoemission values from three groups, mostly of simple oxides on GaN. A change of insulator within one group's values was 0.63 eV off, against 1.03 eV for predicting no change, but among the metal oxides alone it was hardly better than predicting no change. Barriers for electrons failed the same check (1.6 eV off, no better than no change), and oxynitrides, the interface's own dipole and the other properties are unchecked.", "properties": {"barrier for holes": {"bar": "missed, with an error in a change of 0.63 eV, where 0.5 was allowed and predicting no change gives 1.03", "least_change_taken_as_resolved": "0.65 eV"}}, "failed": {"barrier for electrons": "an error in a change of 1.63 eV, against a bar of 0.50 and 1.60 for predicting no change"}}, "known_limit": "Against 12 measured cases on GaN and SiC, ten of this method's conduction edges were within about 0.8 eV, as often high as low. MgO's was about 3 eV too low, and that of an oxide of Al and Ti 1.5 eV too high. So a change in the barrier for electrons between insulators was no better than predicting none.", "caveats": ["By our own rule, a cell is partly crystallised if its cations' strongest Bragg peak is over half a perfect crystal's. Glassy ones have 0.15 to 0.4 of it, and some lie between.", "The hybrid's gaps of these glasses can miss those of real films by about 2 eV either way. Silica's is 9.9 eV against a measured 8.9 (Afanas'ev and Stesmans, 2000), and MgO's barriers on GaN are 2.3 eV for holes and 0.1 for electrons, against a measured 1.2 and 2.8 (Supardan and colleagues, 2019)."], "caution": "Some of these results are doubtful; see the notes after them.", "quench_ps": 13.8, "partly_crystallised": false, "strongest_bragg_peak_of_the_cations": 0.475, "barriers_ev": {"electrons": -0.238, "holes": 2.707}, "r2scan_gap_at_one_k_point_ev": 2.169, "largest_force_left_ev_angstrom": 0.082, "structure_from_learned_potential": {"lattice_angstrom": [[9.228, 5.328, 0.0], [-9.228, 5.328, 0.0], [0.0, 0.0, 45.209]], "sites_fractional": [["Si", 0.9941, 0.4999, 0.6055], ["Si", 0.1671, 0.8317, 0.6057], ["Si", 0.0017, 0.002, 0.6073], ["Si", 0.1629, 0.3371, 0.6067], ["Si", 0.3305, 0.6681, 0.6076], ["Si", 0.3316, 0.1671, 0.6073], ["Si", 0.492, 0.4955, 0.6071], ["Si", 0.6615, 0.8262, 0.6075], ["Si", 0.5082, 0.0062, 0.6065], ["Si", 0.6645, 0.3371, 0.6052], ["Si", 0.8281, 0.6641, 0.6063], ["Si", 0.8324, 0.1705, 0.6057], ["C", 0.1643, 0.6658, 0.592], ["C", 0.3354, 0.0012, 0.5933], ["C", 0.1656, 0.1687, 0.5932], ["C", 0.3302, 0.5015, 0.5927], ["C", 0.4999, 0.8345, 0.5934], ["C", 0.4959, 0.3319, 0.5924], ["C", 0.6618, 0.6628, 0.5926], ["C", 0.8313, 0.9989, 0.5942], ["C", 0.6683, 0.1713, 0.5915], ["C", 0.83, 0.5016, 0.5915], ["C", 0.9986, 0.8335, 0.5933], ["C", 0.9974, 0.3341, 0.5919], ["Si", 0.1664, 0.6664, 0.5506], ["Si", 0.334, 0.0004, 0.551], ["Si", 0.1666, 0.1671, 0.551], ["Si", 0.3328, 0.5004, 0.5509], ["Si", 0.4998, 0.8332, 0.5511], ["Si", 0.4989, 0.333, 0.5506], ["Si", 0.6655, 0.6658, 0.5508], ["Si", 0.8329, 0.9996, 0.5512], ["Si", 0.667, 0.1675, 0.5502], ["Si", 0.8327, 0.5004, 0.5502], ["Si", 0.9996, 0.8333, 0.5509], ["Si", 0.9997, 0.3335, 0.5504], ["C", 0.1667, 0.5, 0.5367], ["C", 0.3333, 0.8333, 0.5367], ["C", 0.1667, 1.0, 0.5367], ["C", 0.3333, 0.3333, 0.5367], ["C", 0.5, 0.6667, 0.5367], ["C", 0.5, 0.1667, 0.5367], ["C", 0.6667, 0.5, 0.5367], ["C", 0.8333, 0.8333, 0.5367], ["C", 0.6667, 1.0, 0.5367], ["C", 0.8333, 0.3333, 0.5367], ["C", 0.0, 0.6667, 0.5367], ["C", 0.0, 0.1667, 0.5367], ["Si", 0.1667, 0.5, 0.4948], ["Si", 0.3333, 0.8333, 0.4948], ["Si", 0.1667, 1.0, 0.4948], ["Si", 0.3333, 0.3333, 0.4948], ["Si", 0.5, 0.6667, 0.4948], ["Si", 0.5, 0.1667, 0.4948], ["Si", 0.6667, 0.5, 0.4948], ["Si", 0.8333, 0.8333, 0.4948], ["Si", 0.6667, 1.0, 0.4948], ["Si", 0.8333, 0.3333, 0.4948], ["Si", 0.0, 0.6667, 0.4948], ["Si", 0.0, 0.1667, 0.4948], ["C", 0.1667, 0.6667, 0.4808], ["C", 0.3333, 0.0, 0.4808], ["C", 0.1667, 0.1667, 0.4808], ["C", 0.3333, 0.5, 0.4808], ["C", 0.5, 0.8333, 0.4808], ["C", 0.5, 0.3333, 0.4808], ["C", 0.6667, 0.6667, 0.4808], ["C", 0.8333, 0.0, 0.4808], ["C", 0.6667, 0.1667, 0.4808], ["C", 0.8333, 0.5, 0.4808], ["C", 0.0, 0.8333, 0.4808], ["C", 0.0, 0.3333, 0.4808], ["Si", 0.1667, 0.6667, 0.4391], ["Si", 0.3333, 0.0, 0.4391], ["Si", 0.1667, 0.1667, 0.4391], ["Si", 0.3333, 0.5, 0.4391], ["Si", 0.5, 0.8333, 0.4391], ["Si", 0.5, 0.3333, 0.4391], ["Si", 0.6667, 0.6667, 0.4391], ["Si", 0.8333, 0.0, 0.4391], ["Si", 0.6667, 0.1667, 0.4391], ["Si", 0.8333, 0.5, 0.4391], ["Si", 0.0, 0.8333, 0.4391], ["Si", 0.0, 0.3333, 0.4391], ["C", 1.0, 0.5, 0.4253], ["C", 0.1667, 0.8333, 0.4253], ["C", 0.0, 0.0, 0.4253], ["C", 0.1667, 0.3333, 0.4253], ["C", 0.3333, 0.6667, 0.4253], ["C", 0.3333, 0.1667, 0.4253], ["C", 0.5, 0.5, 0.4253], ["C", 0.6667, 0.8333, 0.4253], ["C", 0.5, 1.0, 0.4253], ["C", 0.6667, 0.3333, 0.4253], ["C", 0.8333, 0.6667, 0.4253], ["C", 0.8333, 0.1667, 0.4253], ["Si", 1.0, 0.5, 0.3834], ["Si", 0.1667, 0.8333, 0.3834], ["Si", 0.0, 0.0, 0.3834], ["Si", 0.1667, 0.3333, 0.3834], ["Si", 0.3333, 0.6667, 0.3834], ["Si", 0.3333, 0.1667, 0.3834], ["Si", 0.5, 0.5, 0.3834], ["Si", 0.6667, 0.8333, 0.3834], ["Si", 0.5, 1.0, 0.3834], ["Si", 0.6667, 0.3333, 0.3834], ["Si", 0.8333, 0.6667, 0.3834], ["Si", 0.8333, 0.1667, 0.3834], ["C", 0.1667, 0.6667, 0.3694], ["C", 0.3333, 0.0, 0.3694], ["C", 0.1667, 0.1667, 0.3694], ["C", 0.3333, 0.5, 0.3694], ["C", 0.5, 0.8333, 0.3694], ["C", 0.5, 0.3333, 0.3694], ["C", 0.6667, 0.6667, 0.3694], ["C", 0.8333, 0.0, 0.3694], ["C", 0.6667, 0.1667, 0.3694], ["C", 0.8333, 0.5, 0.3694], ["C", 0.0, 0.8333, 0.3694], ["C", 0.0, 0.3333, 0.3694], ["H", 0.1667, 0.6667, 0.3458], ["H", 0.3333, 0.0, 0.3458], ["H", 0.1667, 0.1667, 0.3458], ["H", 0.3333, 0.5, 0.3458], ["H", 0.5, 0.8333, 0.3458], ["H", 0.5, 0.3333, 0.3458], ["H", 0.6667, 0.6667, 0.3458], ["H", 0.8333, 0.0, 0.3458], ["H", 0.6667, 0.1667, 0.3458], ["H", 0.8333, 0.5, 0.3458], ["H", 0.0, 0.8333, 0.3458], ["H", 0.0, 0.3333, 0.3458], ["Si", 0.0041, 0.5047, 0.9979], ["Si", 0.1702, 0.8427, 0.9985], ["Si", 0.0019, 0.0055, 0.9994], ["Si", 0.1691, 0.3356, 0.0012], ["Si", 0.3352, 0.6625, 0.9989], ["Si", 0.3371, 0.1731, 0.9989], ["Si", 0.5071, 0.5028, 0.0011], ["Si", 0.6629, 0.8328, 0.0005], ["Si", 0.4986, 0.9983, 0.9993], ["Si", 0.6685, 0.3358, 0.9993], ["Si", 0.8368, 0.6724, 0.9994], ["Si", 0.8338, 0.1683, 0.9996], ["C", 0.1697, 0.671, 0.012], ["C", 0.3362, 0.0052, 0.0132], ["C", 0.1685, 0.1686, 0.014], ["C", 0.3374, 0.5004, 0.0144], ["C", 0.4971, 0.8324, 0.014], ["C", 0.5038, 0.3353, 0.0141], ["C", 0.6707, 0.6702, 0.0144], ["C", 0.8331, 0.0017, 0.0133], ["C", 0.6666, 0.1674, 0.0129], ["C", 0.8363, 0.5034, 0.0125], ["C", 0.0019, 0.8379, 0.0133], ["C", 0.0005, 0.3364, 0.0133], ["Si", 0.1672, 0.6676, 0.0547], ["Si", 0.3337, 0.0008, 0.0552], ["Si", 0.167, 0.1666, 0.0556], ["Si", 0.3342, 0.5003, 0.0559], ["Si", 0.4989, 0.833, 0.0556], ["Si", 0.5005, 0.3332, 0.0557], ["Si", 0.6676, 0.6674, 0.0559], ["Si", 0.8335, 0.0004, 0.0554], ["Si", 0.6665, 0.1667, 0.0553], ["Si", 0.834, 0.5007, 0.0551], ["Si", 0.0003, 0.8341, 0.0553], ["Si", 0.9998, 0.334, 0.0554], ["C", 0.1667, 0.5, 0.0695], ["C", 0.3333, 0.8333, 0.0695], ["C", 0.1667, 1.0, 0.0695], ["C", 0.3333, 0.3333, 0.0695], ["C", 0.5, 0.6667, 0.0695], ["C", 0.5, 0.1667, 0.0695], ["C", 0.6667, 0.5, 0.0695], ["C", 0.8333, 0.8333, 0.0695], ["C", 0.6667, 1.0, 0.0695], ["C", 0.8333, 0.3333, 0.0695], ["C", 0.0, 0.6667, 0.0695], ["C", 0.0, 0.1667, 0.0695], ["Si", 0.1667, 0.5, 0.1114], ["Si", 0.3333, 0.8333, 0.1114], ["Si", 0.1667, 1.0, 0.1114], ["Si", 0.3333, 0.3333, 0.1114], ["Si", 0.5, 0.6667, 0.1114], ["Si", 0.5, 0.1667, 0.1114], ["Si", 0.6667, 0.5, 0.1114], ["Si", 0.8333, 0.8333, 0.1114], ["Si", 0.6667, 1.0, 0.1114], ["Si", 0.8333, 0.3333, 0.1114], ["Si", 0.0, 0.6667, 0.1114], ["Si", 0.0, 0.1667, 0.1114], ["C", 0.1667, 0.6667, 0.1253], ["C", 0.3333, 0.0, 0.1253], ["C", 0.1667, 0.1667, 0.1253], ["C", 0.3333, 0.5, 0.1253], ["C", 0.5, 0.8333, 0.1253], ["C", 0.5, 0.3333, 0.1253], ["C", 0.6667, 0.6667, 0.1253], ["C", 0.8333, 0.0, 0.1253], ["C", 0.6667, 0.1667, 0.1253], ["C", 0.8333, 0.5, 0.1253], ["C", 0.0, 0.8333, 0.1253], ["C", 0.0, 0.3333, 0.1253], ["Si", 0.1667, 0.6667, 0.1671], ["Si", 0.3333, 0.0, 0.1671], ["Si", 0.1667, 0.1667, 0.1671], ["Si", 0.3333, 0.5, 0.1671], ["Si", 0.5, 0.8333, 0.1671], ["Si", 0.5, 0.3333, 0.1671], ["Si", 0.6667, 0.6667, 0.1671], ["Si", 0.8333, 0.0, 0.1671], ["Si", 0.6667, 0.1667, 0.1671], ["Si", 0.8333, 0.5, 0.1671], ["Si", 0.0, 0.8333, 0.1671], ["Si", 0.0, 0.3333, 0.1671], ["C", 1.0, 0.5, 0.1809], ["C", 0.1667, 0.8333, 0.1809], ["C", 0.0, 0.0, 0.1809], ["C", 0.1667, 0.3333, 0.1809], ["C", 0.3333, 0.6667, 0.1809], ["C", 0.3333, 0.1667, 0.1809], ["C", 0.5, 0.5, 0.1809], ["C", 0.6667, 0.8333, 0.1809], ["C", 0.5, 1.0, 0.1809], ["C", 0.6667, 0.3333, 0.1809], ["C", 0.8333, 0.6667, 0.1809], ["C", 0.8333, 0.1667, 0.1809], ["Si", 1.0, 0.5, 0.2228], ["Si", 0.1667, 0.8333, 0.2228], ["Si", 0.0, 0.0, 0.2228], ["Si", 0.1667, 0.3333, 0.2228], ["Si", 0.3333, 0.6667, 0.2228], ["Si", 0.3333, 0.1667, 0.2228], ["Si", 0.5, 0.5, 0.2228], ["Si", 0.6667, 0.8333, 0.2228], ["Si", 0.5, 1.0, 0.2228], ["Si", 0.6667, 0.3333, 0.2228], ["Si", 0.8333, 0.6667, 0.2228], ["Si", 0.8333, 0.1667, 0.2228], ["C", 0.1667, 0.6667, 0.2367], ["C", 0.3333, 0.0, 0.2367], ["C", 0.1667, 0.1667, 0.2367], ["C", 0.3333, 0.5, 0.2367], ["C", 0.5, 0.8333, 0.2367], ["C", 0.5, 0.3333, 0.2367], ["C", 0.6667, 0.6667, 0.2367], ["C", 0.8333, 0.0, 0.2367], ["C", 0.6667, 0.1667, 0.2367], ["C", 0.8333, 0.5, 0.2367], ["C", 0.0, 0.8333, 0.2367], ["C", 0.0, 0.3333, 0.2367], ["H", 0.1667, 0.6667, 0.2604], ["H", 0.3333, 0.0, 0.2604], ["H", 0.1667, 0.1667, 0.2604], ["H", 0.3333, 0.5, 0.2604], ["H", 0.5, 0.8333, 0.2604], ["H", 0.5, 0.3333, 0.2604], ["H", 0.6667, 0.6667, 0.2604], ["H", 0.8333, 0.0, 0.2604], ["H", 0.6667, 0.1667, 0.2604], ["H", 0.8333, 0.5, 0.2604], ["H", 0.0, 0.8333, 0.2604], ["H", 0.0, 0.3333, 0.2604], ["Zr", 0.719, 0.2448, 0.6714], ["O", 0.5179, 0.0804, 0.8936], ["Y", 0.1248, 0.4862, 0.8007], ["O", 0.2591, 0.7642, 0.9084], ["O", 0.8994, 0.479, 0.8051], ["O", 0.9937, 0.8909, 0.8142], ["Y", 0.8818, 0.4749, 0.8631], ["O", 0.1696, 0.3405, 0.9653], ["O", 0.668, 0.3431, 0.6416], ["O", 0.9199, 0.7272, 0.7546], ["Y", 0.82, 0.9945, 0.67], ["Y", 0.3596, 0.3453, 0.7967], ["O", 0.0073, 0.0046, 0.6445], ["O", 0.8327, 0.1723, 0.9627], ["Y", 0.4563, 0.8099, 0.9303], ["Y", 0.6369, 0.6139, 0.6744], ["O", 0.0002, 0.158, 0.6998], ["O", 0.6806, 0.0329, 0.8126], ["O", 0.8213, 0.661, 0.6429], ["Zr", 0.6847, 0.5107, 0.9337], ["O", 0.924, 0.0711, 0.8549], ["Y", 0.4624, 0.2239, 0.871], ["O", 0.8369, 0.6753, 0.9624], ["Y", 0.8971, 0.5214, 0.7332], ["O", 0.6693, 0.2672, 0.8466], ["O", 0.7023, 0.2253, 0.7495], ["Y", 0.7045, 0.2626, 0.7996], ["O", 0.0014, 0.0147, 0.9629], ["O", 0.0229, 0.4062, 0.7541], ["O", 0.0106, 0.5081, 0.9612], ["Y", 0.9158, 0.0405, 0.8064], ["O", 0.1532, 0.3419, 0.6428], ["O", 0.5258, 0.5037, 0.965], ["O", 0.6801, 0.9608, 0.9108], ["O", 0.3539, 0.8665, 0.7103], ["O", 0.8231, 0.8184, 0.6963], ["O", 0.399, 0.0634, 0.7525], ["Zr", 0.3638, 0.5157, 0.7349], ["O", 0.6737, 0.6704, 0.9117], ["O", 0.98, 0.4943, 0.6411], ["Y", 0.1437, 0.2663, 0.8615], ["O", 0.1523, 0.2654, 0.9106], ["O", 0.3204, 0.67, 0.6434], ["O", 0.5433, 0.7844, 0.8495], ["O", 0.1774, 0.0019, 0.6979], ["O", 0.171, 0.8319, 0.6423], ["Y", 0.6521, 0.1599, 0.9324], ["O", 0.2228, 0.0931, 0.8736], ["O", 0.3107, 0.7163, 0.8129], ["O", 0.3681, 0.3319, 0.741], ["O", 0.535, 0.0308, 0.6427], ["Zr", 0.5365, 0.2889, 0.7378], ["O", 0.5054, 0.3818, 0.9061], ["Y", 0.029, 0.8784, 0.8624], ["Y", 0.753, 0.8136, 0.7434], ["O", 0.6816, 0.4631, 0.7149], ["O", 0.3405, 0.6417, 0.9629], ["O", 0.4822, 0.4838, 0.643], ["Y", 0.2721, 0.6832, 0.8644], ["O", 0.8899, 0.3624, 0.6984], ["Zr", 0.9073, 0.216, 0.7304], ["Y", 0.2002, 0.228, 0.6758], ["O", 0.0699, 0.7003, 0.8627], ["Y", 0.0534, 0.7018, 0.929], ["Y", 0.3522, 0.449, 0.9334], ["Zr", 0.5344, 0.9977, 0.7322], ["O", 0.5469, 0.8547, 0.7582], ["O", 0.6698, 0.3393, 0.9623], ["O", 0.3798, 0.5923, 0.8964], ["O", 0.874, 0.0479, 0.7574], ["Y", 0.5668, 0.6018, 0.8689], ["O", 0.6605, 0.8098, 0.6439], ["O", 0.3425, 0.5248, 0.7796], ["O", 0.499, 0.9912, 0.9628], ["O", 0.1257, 0.2594, 0.808], ["O", 0.1037, 0.4559, 0.8507], ["O", 0.239, 0.4448, 0.7005], ["O", 0.6915, 0.7589, 0.7932], ["Y", 0.7084, 0.068, 0.8676], ["O", 0.3383, 0.1865, 0.963], ["O", 0.0014, 0.8711, 0.9108], ["O", 0.8245, 0.1736, 0.6427], ["Y", 0.179, 0.8844, 0.735], ["O", 0.0597, 0.6825, 0.7042], ["Zr", 0.5318, 0.8119, 0.8049], ["Y", 0.1799, 0.0725, 0.9299], ["Y", 0.8111, 0.8787, 0.9324], ["O", 0.169, 0.8628, 0.9627], ["O", 0.5722, 0.3542, 0.7825], ["Y", 0.8413, 0.6686, 0.8035], ["O", 0.6476, 0.8246, 0.9649], ["O", 0.7113, 0.0605, 0.7038], ["O", 0.8456, 0.2634, 0.8973], ["O", 0.5522, 0.6464, 0.7186], ["O", 0.5335, 0.17, 0.6985], ["O", 0.772, 0.6172, 0.8495], ["O", 0.4021, 0.3836, 0.8437], ["Y", 0.3553, 0.9949, 0.6695], ["Y", 0.0015, 0.326, 0.9342], ["O", 0.3244, 0.1615, 0.6439], ["Y", 0.9985, 0.8072, 0.6719], ["Y", 0.1433, 0.5463, 0.6722], ["O", 0.8452, 0.5176, 0.9097]]}, "structure_after_r2scan": {"lattice_angstrom": [[9.228, 5.328, 0.0], [-9.228, 5.328, 0.0], [0.0, 0.0, 45.209]], "sites_fractional": [["Si", 0.9955, 0.5007, 0.606], ["Si", 0.1664, 0.8302, 0.6055], ["Si", 0.0028, 0.9997, 0.6072], ["Si", 0.1627, 0.3349, 0.6067], ["Si", 0.3299, 0.666, 0.6076], ["Si", 0.3329, 0.1648, 0.6073], ["Si", 0.4909, 0.4921, 0.6063], ["Si", 0.6612, 0.8274, 0.6067], ["Si", 0.5076, 0.0046, 0.6064], ["Si", 0.6657, 0.3349, 0.6057], ["Si", 0.8259, 0.6623, 0.6061], ["Si", 0.8324, 0.1686, 0.6059], ["C", 0.1647, 0.665, 0.592], ["C", 0.335, 0.9993, 0.5932], ["C", 0.1665, 0.1674, 0.5934], ["C", 0.3295, 0.4995, 0.5925], ["C", 0.4987, 0.8332, 0.5933], ["C", 0.4973, 0.3299, 0.5924], ["C", 0.6605, 0.6622, 0.5925], ["C", 0.8324, 0.9983, 0.5941], ["C", 0.6684, 0.1695, 0.5917], ["C", 0.8303, 0.5003, 0.5918], ["C", 0.9977, 0.8312, 0.5932], ["C", 0.9974, 0.3336, 0.5923], ["Si", 0.1665, 0.6661, 0.5506], ["Si", 0.334, 0.0, 0.5509], ["Si", 0.1669, 0.167, 0.551], ["Si", 0.3324, 0.5, 0.5508], ["Si", 0.4994, 0.8329, 0.551], ["Si", 0.4993, 0.3325, 0.5507], ["Si", 0.6652, 0.6655, 0.5507], ["Si", 0.8333, 0.9996, 0.5511], ["Si", 0.6671, 0.1674, 0.5503], ["Si", 0.8327, 0.5001, 0.5504], ["Si", 0.9993, 0.8327, 0.5508], ["Si", 0.9996, 0.3335, 0.5506], ["C", 0.1667, 0.5, 0.5367], ["C", 0.3333, 0.8333, 0.5367], ["C", 0.1667, 1.0, 0.5367], ["C", 0.3333, 0.3333, 0.5367], ["C", 0.5, 0.6667, 0.5367], ["C", 0.5, 0.1667, 0.5367], ["C", 0.6667, 0.5, 0.5367], ["C", 0.8333, 0.8333, 0.5367], ["C", 0.6667, 1.0, 0.5367], ["C", 0.8333, 0.3333, 0.5367], ["C", 0.0, 0.6667, 0.5367], ["C", 0.0, 0.1667, 0.5367], ["Si", 0.1667, 0.5, 0.4948], ["Si", 0.3333, 0.8333, 0.4948], ["Si", 0.1667, 1.0, 0.4948], ["Si", 0.3333, 0.3333, 0.4948], ["Si", 0.5, 0.6667, 0.4948], ["Si", 0.5, 0.1667, 0.4948], ["Si", 0.6667, 0.5, 0.4948], ["Si", 0.8333, 0.8333, 0.4948], ["Si", 0.6667, 1.0, 0.4948], ["Si", 0.8333, 0.3333, 0.4948], ["Si", 0.0, 0.6667, 0.4948], ["Si", 0.0, 0.1667, 0.4948], ["C", 0.1667, 0.6667, 0.4808], ["C", 0.3333, 0.0, 0.4808], ["C", 0.1667, 0.1667, 0.4808], ["C", 0.3333, 0.5, 0.4808], ["C", 0.5, 0.8333, 0.4808], ["C", 0.5, 0.3333, 0.4808], ["C", 0.6667, 0.6667, 0.4808], ["C", 0.8333, 0.0, 0.4808], ["C", 0.6667, 0.1667, 0.4808], ["C", 0.8333, 0.5, 0.4808], ["C", 0.0, 0.8333, 0.4808], ["C", 0.0, 0.3333, 0.4808], ["Si", 0.1667, 0.6667, 0.4391], ["Si", 0.3333, 0.0, 0.4391], ["Si", 0.1667, 0.1667, 0.4391], ["Si", 0.3333, 0.5, 0.4391], ["Si", 0.5, 0.8333, 0.4391], ["Si", 0.5, 0.3333, 0.4391], ["Si", 0.6667, 0.6667, 0.4391], ["Si", 0.8333, 0.0, 0.4391], ["Si", 0.6667, 0.1667, 0.4391], ["Si", 0.8333, 0.5, 0.4391], ["Si", 0.0, 0.8333, 0.4391], ["Si", 0.0, 0.3333, 0.4391], ["C", 1.0, 0.5, 0.4253], ["C", 0.1667, 0.8333, 0.4253], ["C", 0.0, 0.0, 0.4253], ["C", 0.1667, 0.3333, 0.4253], ["C", 0.3333, 0.6667, 0.4253], ["C", 0.3333, 0.1667, 0.4253], ["C", 0.5, 0.5, 0.4253], ["C", 0.6667, 0.8333, 0.4253], ["C", 0.5, 1.0, 0.4253], ["C", 0.6667, 0.3333, 0.4253], ["C", 0.8333, 0.6667, 0.4253], ["C", 0.8333, 0.1667, 0.4253], ["Si", 1.0, 0.5, 0.3834], ["Si", 0.1667, 0.8333, 0.3834], ["Si", 0.0, 0.0, 0.3834], ["Si", 0.1667, 0.3333, 0.3834], ["Si", 0.3333, 0.6667, 0.3834], ["Si", 0.3333, 0.1667, 0.3834], ["Si", 0.5, 0.5, 0.3834], ["Si", 0.6667, 0.8333, 0.3834], ["Si", 0.5, 1.0, 0.3834], ["Si", 0.6667, 0.3333, 0.3834], ["Si", 0.8333, 0.6667, 0.3834], ["Si", 0.8333, 0.1667, 0.3834], ["C", 0.1667, 0.6667, 0.3694], ["C", 0.3333, 0.0, 0.3694], ["C", 0.1667, 0.1667, 0.3694], ["C", 0.3333, 0.5, 0.3694], ["C", 0.5, 0.8333, 0.3694], ["C", 0.5, 0.3333, 0.3694], ["C", 0.6667, 0.6667, 0.3694], ["C", 0.8333, 0.0, 0.3694], ["C", 0.6667, 0.1667, 0.3694], ["C", 0.8333, 0.5, 0.3694], ["C", 0.0, 0.8333, 0.3694], ["C", 0.0, 0.3333, 0.3694], ["H", 0.1667, 0.6667, 0.3458], ["H", 0.3333, 0.0, 0.3458], ["H", 0.1667, 0.1667, 0.3458], ["H", 0.3333, 0.5, 0.3458], ["H", 0.5, 0.8333, 0.3458], ["H", 0.5, 0.3333, 0.3458], ["H", 0.6667, 0.6667, 0.3458], ["H", 0.8333, 0.0, 0.3458], ["H", 0.6667, 0.1667, 0.3458], ["H", 0.8333, 0.5, 0.3458], ["H", 0.0, 0.8333, 0.3458], ["H", 0.0, 0.3333, 0.3458], ["Si", 0.0032, 0.5015, 0.9987], ["Si", 0.1705, 0.8411, 0.999], ["Si", 0.001, 0.0029, 0.9994], ["Si", 0.1688, 0.3341, 0.0014], ["Si", 0.3347, 0.6618, 0.999], ["Si", 0.3365, 0.1718, 0.9992], ["Si", 0.5072, 0.5013, 0.0011], ["Si", 0.6628, 0.8309, 0.0003], ["Si", 0.4981, 0.9959, 0.9993], ["Si", 0.6677, 0.3331, 0.9996], ["Si", 0.8363, 0.6695, 0.9997], ["Si", 0.8337, 0.1659, 0.9998], ["C", 0.1693, 0.6695, 0.0121], ["C", 0.3364, 0.004, 0.0132], ["C", 0.1677, 0.1668, 0.0139], ["C", 0.3375, 0.4994, 0.0142], ["C", 0.4974, 0.8309, 0.0139], ["C", 0.5033, 0.3338, 0.0142], ["C", 0.6706, 0.6687, 0.0143], ["C", 0.8328, 0.9996, 0.0133], ["C", 0.6664, 0.1654, 0.0128], ["C", 0.8355, 0.5009, 0.0128], ["C", 0.0017, 0.8358, 0.0133], ["C", 0.0003, 0.3341, 0.0136], ["Si", 0.1672, 0.6674, 0.0548], ["Si", 0.3339, 0.0007, 0.0552], ["Si", 0.1667, 0.1662, 0.0556], ["Si", 0.3344, 0.5001, 0.0558], ["Si", 0.499, 0.8326, 0.0555], ["Si", 0.5004, 0.333, 0.0557], ["Si", 0.6675, 0.667, 0.0558], ["Si", 0.8333, 0.9999, 0.0554], ["Si", 0.6663, 0.1662, 0.0552], ["Si", 0.8337, 0.5002, 0.0552], ["Si", 0.0001, 0.8338, 0.0553], ["Si", 0.9996, 0.3334, 0.0555], ["C", 0.1667, 0.5, 0.0695], ["C", 0.3333, 0.8333, 0.0695], ["C", 0.1667, 1.0, 0.0695], ["C", 0.3333, 0.3333, 0.0695], ["C", 0.5, 0.6667, 0.0695], ["C", 0.5, 0.1667, 0.0695], ["C", 0.6667, 0.5, 0.0695], ["C", 0.8333, 0.8333, 0.0695], ["C", 0.6667, 1.0, 0.0695], ["C", 0.8333, 0.3333, 0.0695], ["C", 0.0, 0.6667, 0.0695], ["C", 0.0, 0.1667, 0.0695], ["Si", 0.1667, 0.5, 0.1114], ["Si", 0.3333, 0.8333, 0.1114], ["Si", 0.1667, 1.0, 0.1114], ["Si", 0.3333, 0.3333, 0.1114], ["Si", 0.5, 0.6667, 0.1114], ["Si", 0.5, 0.1667, 0.1114], ["Si", 0.6667, 0.5, 0.1114], ["Si", 0.8333, 0.8333, 0.1114], ["Si", 0.6667, 1.0, 0.1114], ["Si", 0.8333, 0.3333, 0.1114], ["Si", 0.0, 0.6667, 0.1114], ["Si", 0.0, 0.1667, 0.1114], ["C", 0.1667, 0.6667, 0.1253], ["C", 0.3333, 0.0, 0.1253], ["C", 0.1667, 0.1667, 0.1253], ["C", 0.3333, 0.5, 0.1253], ["C", 0.5, 0.8333, 0.1253], ["C", 0.5, 0.3333, 0.1253], ["C", 0.6667, 0.6667, 0.1253], ["C", 0.8333, 0.0, 0.1253], ["C", 0.6667, 0.1667, 0.1253], ["C", 0.8333, 0.5, 0.1253], ["C", 0.0, 0.8333, 0.1253], ["C", 0.0, 0.3333, 0.1253], ["Si", 0.1667, 0.6667, 0.1671], ["Si", 0.3333, 0.0, 0.1671], ["Si", 0.1667, 0.1667, 0.1671], ["Si", 0.3333, 0.5, 0.1671], ["Si", 0.5, 0.8333, 0.1671], ["Si", 0.5, 0.3333, 0.1671], ["Si", 0.6667, 0.6667, 0.1671], ["Si", 0.8333, 0.0, 0.1671], ["Si", 0.6667, 0.1667, 0.1671], ["Si", 0.8333, 0.5, 0.1671], ["Si", 0.0, 0.8333, 0.1671], ["Si", 0.0, 0.3333, 0.1671], ["C", 1.0, 0.5, 0.1809], ["C", 0.1667, 0.8333, 0.1809], ["C", 0.0, 0.0, 0.1809], ["C", 0.1667, 0.3333, 0.1809], ["C", 0.3333, 0.6667, 0.1809], ["C", 0.3333, 0.1667, 0.1809], ["C", 0.5, 0.5, 0.1809], ["C", 0.6667, 0.8333, 0.1809], ["C", 0.5, 1.0, 0.1809], ["C", 0.6667, 0.3333, 0.1809], ["C", 0.8333, 0.6667, 0.1809], ["C", 0.8333, 0.1667, 0.1809], ["Si", 1.0, 0.5, 0.2228], ["Si", 0.1667, 0.8333, 0.2228], ["Si", 0.0, 0.0, 0.2228], ["Si", 0.1667, 0.3333, 0.2228], ["Si", 0.3333, 0.6667, 0.2228], ["Si", 0.3333, 0.1667, 0.2228], ["Si", 0.5, 0.5, 0.2228], ["Si", 0.6667, 0.8333, 0.2228], ["Si", 0.5, 1.0, 0.2228], ["Si", 0.6667, 0.3333, 0.2228], ["Si", 0.8333, 0.6667, 0.2228], ["Si", 0.8333, 0.1667, 0.2228], ["C", 0.1667, 0.6667, 0.2367], ["C", 0.3333, 0.0, 0.2367], ["C", 0.1667, 0.1667, 0.2367], ["C", 0.3333, 0.5, 0.2367], ["C", 0.5, 0.8333, 0.2367], ["C", 0.5, 0.3333, 0.2367], ["C", 0.6667, 0.6667, 0.2367], ["C", 0.8333, 0.0, 0.2367], ["C", 0.6667, 0.1667, 0.2367], ["C", 0.8333, 0.5, 0.2367], ["C", 0.0, 0.8333, 0.2367], ["C", 0.0, 0.3333, 0.2367], ["H", 0.1667, 0.6667, 0.2604], ["H", 0.3333, 0.0, 0.2604], ["H", 0.1667, 0.1667, 0.2604], ["H", 0.3333, 0.5, 0.2604], ["H", 0.5, 0.8333, 0.2604], ["H", 0.5, 0.3333, 0.2604], ["H", 0.6667, 0.6667, 0.2604], ["H", 0.8333, 0.0, 0.2604], ["H", 0.6667, 0.1667, 0.2604], ["H", 0.8333, 0.5, 0.2604], ["H", 0.0, 0.8333, 0.2604], ["H", 0.0, 0.3333, 0.2604], ["Zr", 0.7124, 0.2293, 0.6717], ["O", 0.5116, 0.0687, 0.8951], ["Y", 0.1233, 0.4646, 0.8007], ["O", 0.2418, 0.7485, 0.9058], ["O", 0.8957, 0.4546, 0.8008], ["O", 0.9932, 0.8791, 0.8176], ["Y", 0.8764, 0.455, 0.8643], ["O", 0.1695, 0.3391, 0.9655], ["O", 0.6711, 0.3363, 0.6423], ["O", 0.9404, 0.7227, 0.7569], ["Y", 0.8316, 0.9933, 0.6698], ["Y", 0.3497, 0.3195, 0.798], ["O", 0.0117, 0.0002, 0.6443], ["O", 0.8329, 0.1681, 0.9628], ["Y", 0.4459, 0.803, 0.9293], ["Y", 0.6214, 0.6305, 0.6711], ["O", 0.0044, 0.1514, 0.7], ["O", 0.6727, 0.0043, 0.8136], ["O", 0.8118, 0.6583, 0.6427], ["Zr", 0.6853, 0.5049, 0.9341], ["O", 0.9182, 0.0576, 0.856], ["Y", 0.4675, 0.2164, 0.8709], ["O", 0.8378, 0.6696, 0.9625], ["Y", 0.9073, 0.5037, 0.737], ["O", 0.6759, 0.2441, 0.8481], ["O", 0.6992, 0.1915, 0.7515], ["Y", 0.6989, 0.2327, 0.8006], ["O", 0.9998, 0.0086, 0.9627], ["O", 0.0345, 0.3864, 0.7535], ["O", 0.0081, 0.501, 0.962], ["Y", 0.9031, 0.0138, 0.8074], ["O", 0.1521, 0.3366, 0.6431], ["O", 0.5274, 0.5017, 0.9648], ["O", 0.6722, 0.9484, 0.911], ["O", 0.3562, 0.8472, 0.7084], ["O", 0.8233, 0.8091, 0.6959], ["O", 0.395, 0.0279, 0.753], ["Zr", 0.3689, 0.4966, 0.736], ["O", 0.6779, 0.6631, 0.9108], ["O", 0.9881, 0.5033, 0.6418], ["Y", 0.1394, 0.2491, 0.8621], ["O", 0.1503, 0.2515, 0.9113], ["O", 0.3208, 0.6643, 0.6436], ["O", 0.5287, 0.7503, 0.8484], ["O", 0.1732, 0.9822, 0.6977], ["O", 0.1691, 0.8298, 0.6419], ["Y", 0.6517, 0.1532, 0.9332], ["O", 0.23, 0.0827, 0.8745], ["O", 0.3052, 0.6964, 0.8118], ["O", 0.3681, 0.3118, 0.7437], ["O", 0.5341, 0.028, 0.6427], ["Zr", 0.5312, 0.2602, 0.7413], ["O", 0.5072, 0.3734, 0.9062], ["Y", 0.0472, 0.8707, 0.8637], ["Y", 0.7605, 0.7885, 0.744], ["O", 0.6889, 0.4488, 0.7292], ["O", 0.3371, 0.6425, 0.9628], ["O", 0.4768, 0.4757, 0.6421], ["Y", 0.2678, 0.6635, 0.8629], ["O", 0.8801, 0.3444, 0.7], ["Zr", 0.9025, 0.1944, 0.7311], ["Y", 0.203, 0.2166, 0.6747], ["O", 0.0595, 0.6793, 0.8545], ["Y", 0.0489, 0.6912, 0.9319], ["Y", 0.3504, 0.4371, 0.9341], ["Zr", 0.5327, 0.9718, 0.7321], ["O", 0.5445, 0.8269, 0.7578], ["O", 0.6687, 0.3341, 0.9625], ["O", 0.3749, 0.5825, 0.8978], ["O", 0.8734, 0.0251, 0.7575], ["Y", 0.5597, 0.5793, 0.8694], ["O", 0.6588, 0.8163, 0.6434], ["O", 0.352, 0.5109, 0.7815], ["O", 0.4964, 0.9856, 0.9627], ["O", 0.1166, 0.2388, 0.8087], ["O", 0.101, 0.4371, 0.8512], ["O", 0.2558, 0.4315, 0.6999], ["O", 0.7018, 0.744, 0.794], ["Y", 0.7082, 0.0567, 0.8684], ["O", 0.3374, 0.1867, 0.9631], ["O", 0.0011, 0.8589, 0.911], ["O", 0.826, 0.1685, 0.6429], ["Y", 0.1787, 0.8642, 0.7347], ["O", 0.0589, 0.6628, 0.7051], ["Zr", 0.5256, 0.7819, 0.8039], ["Y", 0.1801, 0.061, 0.931], ["Y", 0.8086, 0.8716, 0.9322], ["O", 0.1722, 0.8611, 0.9629], ["O", 0.5382, 0.2885, 0.7876], ["Y", 0.8568, 0.6556, 0.8062], ["O", 0.6482, 0.8211, 0.9647], ["O", 0.7091, 0.0453, 0.7028], ["O", 0.8439, 0.2517, 0.8981], ["O", 0.5571, 0.6248, 0.7193], ["O", 0.5311, 0.16, 0.6998], ["O", 0.7462, 0.5653, 0.8486], ["O", 0.3889, 0.3639, 0.8453], ["Y", 0.3523, 0.9818, 0.6697], ["Y", 0.0024, 0.3203, 0.9346], ["O", 0.3283, 0.1553, 0.6439], ["Y", 0.9931, 0.781, 0.6723], ["Y", 0.1466, 0.5265, 0.6721], ["O", 0.8478, 0.5095, 0.9102]]}, "definitions": "The barrier for holes is the channel's valence edge less the insulator's, and that for electrons is the insulator's conduction edge less the channel's. By our own rule, the glass's valence edge passes over one filled level for every 20 anions, which in oxides usually puts it 0.2 to 0.7 eV under the highest, and with nitrogen can put it further. Its conduction edge passes over up to as many empty levels that are spread over fewer than ten atoms.", "notes_on_the_results": {"caveats": ["Half or more of this design's stacks partly crystallised, so its mean barriers aren't those of a wholly amorphous insulator."]}, "run_times": ["r²SCAN and HSE06 on the channel's crystal (8 atoms): 8 s on 16 vCPUs (Intel Xeon).", "melt, quench and vibrations of the glass with PET-MAD, 6 runs (104 atoms): 812 to 2,100 s each on 4 vCPUs (AMD EPYC, Intel Xeon).", "r²SCAN relaxation of the glass in the DFT code, 6 runs (104 atoms): 89 to 534 s each on 16 vCPUs (AMD EPYC).", "levels of the glass in the DFT code, once with HSE06 and twice with dielectric-dependent PBE0, 6 runs (104 atoms): 220 to 393 s each on 16 vCPUs (AMD EPYC).", "melt and quench of the insulator on the channel with PET-MAD, 10 runs (271 atoms): 787 to 5,941 s each on 16 vCPUs (AMD EPYC, Intel Xeon).", "r²SCAN relaxation of the stack in the DFT code, 10 runs (367 atoms): 215 to 687 s each on 16 vCPUs (AMD EPYC, Intel Xeon)."]}